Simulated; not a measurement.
{"formula": "AgCu2AsS4", "space_group": "I-42m", "property": "point defect", "of": {"defect": "Si on As's site"}, "method": {"name": "HSE06 supercell at one k-point, with the atoms held where r²SCAN left them after a search in PBEsol, and corrected for its size", "program": "VASP 6.6.1, with our DFT code for the band gap and the permittivities, our DFT code for the step to the valence-band top, and pydefect 0.10.1 for the correction", "known_error": "Only two deep acceptors' levels were checked, which were 0.06 and 0.13 eV deeper than measured. Any check of this hybrid's levels against measurement, here or in the notes, used r²SCAN's step from the supercell's highest filled level to the valence-band top. None was repeated with the hybrid's own step, which is used here. That step is calculated in our DFT code, and is taken to be the same in VASP."}, "notes": ["Charges from +1 to −1 were calculated, in a supercell of 48 atoms whose images lie 10.1 Å apart. There, at one mean-value k-point, away from Γ, VASP relaxed eight defect structures with PBEsol, and then, with r²SCAN, the best at each charge that the defect held. A relaxation stops, often at its first step in the second functional, once it is predicted to gain under 4 meV more in the first or 8 meV in the second, and that gain is counted. One that runs out of steps may have up to 50 meV left. The size correction (after Kumagai and Oba) uses a static permittivity of 12.1 to 13.4 by axis, from our DFT code's perturbation theory with r²SCAN. That functional gives this crystal a direct gap of only 0.41 eV, so the permittivity is a rough one, from a coarse k-mesh that avoids the points of high symmetry.", "Only the nearest neighbours are listed, so longer bonds may be left out.", "A shallow level's depth isn't the hybrid's own, since the model takes its mass and permittivity from the study in r²SCAN.", "The remaining notes are on the crystal's structure and ground state.", "r²SCAN puts Cu's and Ag's filled d levels too high, so such a compound's gap is typically 0.6 to 1.1 eV too narrow, and can close."], "structure": {"cell": {"a": 5.53, "c": 10.172}, "sites": [["Ag", "2a", 0, 0, 0], ["Cu", "4d", 0, 0.5, 0.25], ["As", "2b", 0, 0, 0.5], ["S", "8i", 0.2265, 0.2265, 0.3661]], "relaxed_in": "r²SCAN", "starting_structure": "a calculated one from the Alexandria database"}, "values": {"host_band_gap_eV": 1.2, "stable_charges": [0, -1], "transition_levels": [{"charges": "0/-1", "above_valence_band_eV": 0.04, "below_conduction_band_eV": 1.16, "kind": "shallow acceptor"}]}, "ground_state": {"method": "r²SCAN", "program": "our DFT code", "energy_above_hull_meV_per_atom": 21, "magnetic_order": "none"}, "notes_on_the_results": {"notes": ["VASP then ran HSE06 on two of the defect's structures and on the perfect cell, with the atoms held. Those are the states that were stable in r²SCAN or might become so, and the hybrid hasn't tested any other charge. The valence-band top is the perfect cell's highest level, moved by HSE06's own step from its k-point to the true top, and the gap of 1.2 eV is HSE06's by our DFT code. The step from the perfect cell's highest filled level to the valence-band top is 0.33 eV, by two HSE06 runs in our DFT code on r²SCAN's structures: the perfect supercell at its one k-point, and the crystal's own cell on a k-mesh. Having only one k-point shifts that level, usually downwards through the exact exchange, and counting the step from it cancels that error.", "As the Fermi level rises through the gap, the defect's charge goes from 0 to −1. (0/−1) is shallow: no deeper state of its hole was found, and a hydrogen-like model with a calculated band mass of 0.47 free-electron masses binds it by roughly 0.04 eV. No positive state was found to be stable in the gap.", "Counting from the valence-band top, the study from r²SCAN's energies, in the same gap, has (0/−1) shallow, about 0.04 eV from the valence-band top by a hydrogen-like model.", "At a charge of −1, it has 4 S at 2.15 Å, where As had 4 S at 2.23 Å."]}, "run_times": {"this_property": ["Our DFT code, r²SCAN single point (8 atoms, 75 k-points): 4 s on 4 vCPUs (AMD EPYC 9R45).", "Our DFT code, HSE06 single point with band energies (8 atoms, 5×5×5 k-mesh, bands at 1 k-point): 59 s on 16 vCPUs (AMD EPYC).", "Our DFT code, r²SCAN single point with band energies (8 atoms, 147 k-points, bands at 4 k-points): 10 s on 4 vCPUs (AMD EPYC).", "Our DFT code, r²SCAN DFPT permittivity and Born charges with their ground state (8 atoms, 75 k-points): 13 min on 4 vCPUs (Intel Xeon Platinum 8488C).", "Our DFT code, r²SCAN DFPT Γ-point phonons with their ground state (8 atoms, 75 k-points): 22 min on 4 vCPUs (Intel Xeon 6975P-C).", "pydefect, finite-size charge corrections, 8 runs: 2 s each on 4 vCPUs (Intel Xeon), summing to 16 s.", "Our DFT code, HSE06 single point of the perfect supercell for the step to the valence-band top (48 atoms, 1 k-point): 21 s on 16 vCPUs (Intel Xeon).", "Our DFT code, HSE06 single point with band edges for the step to the valence-band top (8 atoms, 125 k-points): 21 s on 16 vCPUs (Intel Xeon).", "Its runs, timed or not, include those on the perfect crystal, and the semilocal search for the defect's structures."]}}